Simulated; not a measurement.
{"formula": "Mn2Pd8Si", "space_group": "Immm", "property": "relaxed structure and formation energy", "method": {"name": "r²SCAN", "program": "dft", "known_error": "On magnetic metals in our tests, it missed measured formation enthalpies by 0.08 eV per atom and volumes by 2% on average. Its competing phases and elements may have used any of our builds. Put on one zero, their energies agreed within 0.13 meV per atom in nine of ten, but about one magnetic run in fifty ended in another state."}, "notes": ["A learned potential took the relaxation's first steps, and DFT finished it. No distortion of lower symmetry was looked for, except any that an order of spins or orbitals brings, so the crystal may be unstable against one.", "The hull is built from a list of measured and predicted phases of these elements, in the same method. Most of those were relaxed by a learned potential and then loosely by DFT, which in a few left the potential's cell as it was.", "In our tests the cohesive energies of 22 transition metals missed by 0.4 eV per atom on average, and a compound carries its elements' errors in proportion.", "The states at the Fermi level are averaged over about 0.1 eV.", "A label such as Pd1 counts that element's sites, in the structure's order.", "Our list of phases has no other structure of this formula, so none was compared.", "r²SCAN can give a metal moments that are too large, or that the real one lacks, and can choose the wrong order."], "structure": {"cell": {"a": 4.425, "b": 5.649, "c": 13.264}, "sites": [["Mn", "4i", 0, 0, 0.1885], ["Pd", "4g", 0, 0.2475, 0], ["Pd", "4j", 0.5, 0, 0.3161], ["Pd", "8l", 0, 0.2596, 0.3651], ["Si", "2c", 0.5, 0.5, 0]], "relaxed_in": "r²SCAN", "before_relaxation": {"source": "a calculated one from the Alexandria database", "space_group": "Immm", "cell": {"a": 4.445, "b": 5.705, "c": 13.343}, "sites": [["Mn", "4i", 0, 0, 0.1888], ["Pd", "4g", 0, 0.2471, 0], ["Pd", "4j", 0.5, 0, 0.3164], ["Pd", "8l", 0, 0.2607, 0.3646], ["Si", "2c", 0.5, 0.5, 0]]}}, "values": {"formation_energy_eV_per_atom": -0.421, "energy_above_hull_meV_per_atom": 56, "cohesive_energy_eV_per_atom": 4.41, "band_gap_eV": 0.0, "states_at_fermi_level_per_eV_per_atom": 0.29, "unenhanced_sommerfeld_coefficient_mJ_per_K2_per_mol_of_atoms": 0.69, "density_g_per_cm3": 9.91, "volume_Å3_per_atom": 15.07, "magnetic_order": "antiferromagnetic", "kind_of_order_is_decided_in_this_method": true, "net_moment_μB_per_formula_unit": 0.0, "dimensions_of_bonding": 3, "is_polar": false, "nearest_neighbours_Å": {"Pd–Si": 2.31, "Mn–Pd": 2.69, "Pd–Pd": 2.72}, "neighbours": {"Mn": "12 Pd at 2.69 to 2.86 Å [anticuboctahedron]", "Pd1": "2 Si at 2.63 Å, 8 Pd (1 at 2.80, 2 at 2.83 and 5 at 2.85 Å) and 2 Mn at 2.86 Å", "Pd2": "8 Pd (4 at 2.73, 2 at 2.76 and 2 at 2.83 Å) and 4 Mn (2 at 2.79 and 2 at 2.83 Å) [anticuboctahedron]", "Pd3": "1 Si at 2.31 Å, 3 Mn (2 at 2.69 and 1 at 2.76 Å) and 7 Pd at 2.72 to 2.93 Å", "Si": "8 Pd (4 at 2.31 and 4 at 2.63 Å) [cube]"}, "shortest_distances_of_other_pairs_Å": {"Mn–Mn": 3.94}, "lowest_mixture_of_other_formulas": [{"formula": "MnPd3", "space_group": "I4/mmm", "share_of_atoms": 0.364, "formation_energy_eV_per_atom": -0.364, "structure_is_from": "the Materials Project"}, {"formula": "Pd3Si", "space_group": "Pnma", "share_of_atoms": 0.364, "formation_energy_eV_per_atom": -0.608, "structure_is_from": "the Materials Project"}, {"formula": "MnPd2", "space_group": "Pnma", "share_of_atoms": 0.273, "formation_energy_eV_per_atom": -0.454, "structure_is_from": "the Materials Project"}], "energy_above_that_mixture_meV_per_atom": 56}, "notes_on_the_results": {"notes": ["The formation energy is relative to antiferromagnetic δ-Mn (lower in r²SCAN than its usual form), fcc Pd (ferromagnetic in r²SCAN, unlike the real metal; the moments lower that metal by about 10 meV per Pd atom) and diamond Si."]}, "run_times": {"relaxation_and_ground_state": ["The learned potential PET-OMat, first guess at the structure, which DFT may not use (11 atoms): 8 s on 4 vCPUs (AMD EPYC).", "r²SCAN single point (11 atoms, 64 k-points, spin-polarised): 15 s on 4 vCPUs (AMD EPYC).", "r²SCAN single point, 15 runs (spin-polarised): from 9 s (11 atoms, 320 k-points, light settings) to 38 s (22 atoms, 270 k-points) on 16 vCPUs, summing to 6.0 min.", "r²SCAN relaxation, 2 runs (spin-polarised): 8 s (11 atoms, 240 k-points, 4 steps) and 56 s (22 atoms, 270 k-points, 5 steps) on 16 vCPUs (AMD EPYC).", "r²SCAN single point with band energies (22 atoms, 270 k-points, bands at 152 k-points, spin-polarised): 55 s on 16 vCPUs (AMD EPYC).", "Together these used 2.2 vCPU-hours."]}}